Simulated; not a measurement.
{"formula": "YW3B4", "space_group": "Pmm2", "property": "orbital make-up of the electronic states", "method": {"name": "r²SCAN, with Löwdin's projections of the states", "program": "our DFT code", "known_error": "In our tests on 61 crystals, our DFT code and VASP agreed within 0.05 eV on a centre and 1 point on a share nine times in ten, but another choice of orbitals often changes a share by 10 to 60% of itself, and typically moves a centre by 0.1 eV, or by 0.3 for an early metal's d and 0.7 for a metal's p."}, "notes": ["Our DFT code projects the states on free atoms' orbitals, made orthogonal by Löwdin's method, and our own script averages over energy, so counts and shares are approximate.", "A shell's centre is the mean energy of the middle 80% of its filled states, over all its element's atoms, and its marks are the means around their 10% and 90% points. Its count includes its share of the bonds, so a formally empty shell has one too.", "Energies are from the Fermi level, and states are counted down to −17 eV. A shell may have gaps between its marks, so its centre is a mean and needn't be a level. Weight in a distant band can pull a mark far out, and the centre too.", "Densities of states are of both spins, and are converged to about 5%, except beside narrow peaks and in dips. Those at the Fermi level are averaged over about 0.1 eV, so beside a steep edge they take in its tail.", "The rest of the states lies in shells that aren't named, such as most elements' outer s, or in no orbital, as between the atoms. Most metals' empty p shells aren't projected on, so their neighbours' counts and shares take in part of that weight.", "The d shell of Y is wide enough to take in part of the neighbours' states, so its weight in the filled states and at the Fermi level can be too high.", "These states are calculated without spin–orbit coupling, which would split W 5d."], "values": {"filled_shells": {"Y 4d": {"electrons_per_atom": 2.2, "centre_eV": -2.66, "lower_mark_eV": -7.2, "upper_mark_eV": -0.6}, "W 5d": {"electrons_per_atom": 4.9, "centre_eV": -3.72, "lower_mark_eV": -7.9, "upper_mark_eV": -1.0}, "B 2p": {"electrons_per_atom": 2.5, "centre_eV": -5.2, "lower_mark_eV": -9.6, "upper_mark_eV": -2.0}}, "states_at_the_fermi_level_per_eV_per_atom": 0.31, "mean_states_per_eV_per_atom_in_ranges_from_the_fermi_level": {"−1.5 to 0 eV": 0.37, "−0.3 to 0 eV": 0.3, "0 to 0.3 eV": 0.28, "0 to 1.5 eV": 0.38}, "shares_at_the_fermi_level_percent": {"W 5d": 60, "B 2p": 18, "Y 4d": 16, "the rest": 7}, "states_at_the_fermi_level_per_eV_per_atom_of_its_element": {"Y 4d": 0.39, "W 5d": 0.5, "B 2p": 0.11}}, "structure": {"cell": {"a": 3.107, "b": 3.209, "c": 9.44}, "sites": [["Y", "1a", 0, 0, 0], ["W", "1b", 0, 0.5, 0.4984], ["W", "1c", 0.5, 0, 0.3131], ["W", "1d", 0.5, 0.5, 0.7514], ["B", "1a", 0, 0, 0.6887], ["B", "1b", 0, 0.5, 0.233], ["B", "1c", 0.5, 0, 0.5764], ["B", "1d", 0.5, 0.5, 0.1471]], "relaxed_in": "r²SCAN", "starting_structure": "a calculated one from the Materials Project"}, "ground_state": {"method": "r²SCAN", "program": "our DFT code", "energy_above_hull_meV_per_atom": 94, "magnetic_order": "none"}, "notes_on_the_results": {"notes": ["Within 1.5 eV of the Fermi level the density of states, per eV and atom and averaged over about 0.1 eV, is highest (0.69) at −1.40 eV. It stays above half of that from −1.73 to −0.98 eV, which reaches beyond those 1.5 eV. Within 1.5 eV of the Fermi level it is lowest (0.23) at −0.80 eV."]}, "run_times": {"this_property": ["Our DFT code, r²SCAN single point with density of states (8 atoms, 484 k-points, 2,940-point k-mesh for the density of states): 19 s on 16 vCPUs (AMD EPYC)."]}}